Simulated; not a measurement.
{"formula": "Rb3LiSe2", "space_group": "Ibam", "property": "effective masses", "method": {"name": "r²SCAN+rVV10 without spin–orbit coupling or phonons, as the bare bands' conductivity masses, averaged over each edge's carriers at 300 K", "program": "The DFT code and BoltzTraP2 26.3.1", "known_error": "In our tests against HSE06 with spin–orbit coupling, r²SCAN's mean masses were 8% off for the electrons of 12 semiconductors and 13% off for the holes of nine, which were mostly too light."}, "notes": ["A carrier's mass is the harmonic mean over directions.", "The distance to the next band is the least at one k-point, among the states within 0.1 eV of the edge.", "Coordinates of k are in the reciprocal axes of the conventional cell.", "The remaining notes are on the crystal's structure and ground state.", "The gap in r²SCAN+rVV10 is typically 20 to 30% too narrow, by our tests."], "structure": {"cell": {"a": 8.078, "b": 14.447, "c": 6.883}, "sites": [["Rb", "4a", 0, 0, 0.25], ["Rb", "8j", 0.1962, 0.3272, 0], ["Li", "4b", 0.5, 0, 0.25], ["Se", "8j", 0.1946, 0.5987, 0]], "relaxed_in": "r²SCAN+rVV10", "starting_structure": "a calculated one from the Alexandria database"}, "values": {"electron_mass_mₑ": 0.32, "electron_masses_by_direction_mₑ": {"along a": 0.28, "along b": 0.34, "along c": 0.38}, "electron_density_of_states_mass_mₑ": 0.32, "effective_density_of_conduction_states_at_300_K_per_cm3": 4.5e+18, "conduction_bottom_at": "Γ", "distance_to_the_next_conduction_band_eV": 1.39, "hole_mass_mₑ": 2.6, "hole_masses_by_direction_mₑ": {"along c": 1.1, "along a": 5.2, "along b": 15}, "hole_density_of_states_mass_mₑ": 6.4, "effective_density_of_valence_states_at_300_K_per_cm3": 4e+20, "valence_top_at": "zone-boundary point k = (0.5, 0.5, 0)", "distance_to_the_next_valence_band_eV": 0.0}, "ground_state": {"method": "r²SCAN+rVV10", "program": "dft", "energy_above_hull_meV_per_atom": 64, "magnetic_order": "none"}, "run_times": {"this_property": ["r²SCAN+rVV10 single point with band energies, 6 runs (12 atoms, 32 k-points): from 15 s (bands at 30 k-points) to 33 s (bands at 190 k-points) on 16 vCPUs (Intel Xeon), summing to 2.1 min.", "r²SCAN+rVV10 single point with band energies (12 atoms, 32 k-points, bands at 1 k-point): 14 s on 4 vCPUs (Intel Xeon).", "BoltzTraP2, band interpolation and Boltzmann transport (12 atoms, 9 bands, 582 irreducible k-points): 12 s on 4 vCPUs (AMD EPYC).", "Together these used 36 vCPU-minutes."]}}